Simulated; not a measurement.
{"formula": "Ni4SnAs3", "space_group": "Imm2", "property": "core-level shift in X-ray photoemission", "of": {"line": "Sn 3d", "reference": "white tin, in space group 141"}, "method": {"name": "r²SCAN without spin–orbit coupling, with a core electron lifted to the Fermi level on one atom in a supercell of 64 atoms, and the valence electrons relaxed (ΔSCF). Our own script subtracts the reference crystal's result", "program": "VASP 6.6.1", "known_error": "In our tests on 43 lines of metals it missed the measured shifts by 0.3 eV on average, and Pd's and Pt's in intermetallics were about 0.6 too high."}, "notes": ["A positive shift is a higher binding energy than the reference's. The initial-state part is from the level's depth in the ground state, and the screening part is positive where the hole is screened less well than in the reference. Satellites, vibrations and surfaces are left out.", "The level's depth is from the crystal's own cell, and the screening part from two runs of the supercell with the same settings, with the hole and without. There the hole's atom is a species of its own, and the others may have softer PAW files.", "The reference was calculated at its measured structure."], "values": {"binding_energy_from_the_fermi_level_eV": 485.05, "binding_energy_shift_eV": 0.15, "initial_state_part_eV": 0.01, "screening_part_eV": 0.14, "counted_from": "the Fermi level", "reference_counted_from": "the Fermi level"}, "structure": {"cell": {"a": 3.649, "b": 10.171, "c": 6.341}, "sites": [["Ni", "4d", 0, 0.124, 0], ["Ni", "4d", 0, 0.3661, 0.0488], ["Sn", "2a", 0, 0, 0.3594], ["As", "2b", 0, 0.5, 0.3512], ["As", "4d", 0, 0.2654, 0.6913]], "relaxed_in": "r²SCAN", "starting_structure": "a calculated one, made by putting other elements into a structure from the Materials Project or the Crystallography Open Database and relaxing it with the learned potential PET-OMat"}, "ground_state": {"method": "r²SCAN", "program": "our DFT code", "energy_above_hull_meV_per_atom": 11, "magnetic_order": "none"}, "run_times": {"this_property": ["VASP, r²SCAN ground state with its core levels, 2 runs: 51 s (2 atoms, 4,320 k-points) and 3.1 min (8 atoms, 864 k-points) on 16 vCPUs.", "VASP, r²SCAN ΔSCF core-level binding energy from a ground state and a core-hole run, 2 runs: 2.8 min (32 atoms, 3×3×3 k-mesh) and 14 min (64 atoms, 32 k-points) on 16 vCPUs (AMD EPYC).", "Together these used 5.5 vCPU-hours.", "Its runs, timed or not, include those on its reference."]}}